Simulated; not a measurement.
{"title": "Selective deposition: the packing of a layer of phenol on bare W(110)", "series": [{"series": "Selective deposition: a layer of phenol on each surface", "what_changes": "the surface"}, {"series": "Selective deposition: a layer of each inhibitor on bare W(110)", "what_changes": "the inhibitor"}], "layer": "a layer of C₆H₅O from phenol, held by O–W and C–W bonds", "equation": "phenol → C₆H₅O* + ½ H₂", "notation": "A star marks what is bound to the surface.", "method": {"slab": "The slab was cut from the bulk crystal, with 4 atomic layers. The lowest 2 are held at the bulk's places. Its pattern was then repeated in a wider cell. For this record DFT relaxed all but the 42 held atoms of the slab's 84 (W₈₄), in a periodic cell of 12.94 by 12.94 Å at 118° (1.48 nm²) that is 25 Å high.", "dft": "Plane-wave PAW DFT, with a cutoff of 540 eV (around which the plane waves fade out), a 2×2 mesh of k-points shifted from Γ by 0.5 and 0.5 of a step, Gaussian smearing of 0.2 eV and a dipole correction. Each gas is one molecule in a box, at the same cutoff. Structures were converged on r²SCAN+rVV10's own forces, nearly always to 0.04 eV/Å, and to 0.1 unless a doubt says otherwise, by our optimiser, in which a learned potential only chooses the next point. Each energy is then a single point with a search for lower electronic states, magnetic ones included. The values in optB88-vdW, rev-vdW-DF2 and RPBE are such single points on r²SCAN+rVV10's structures, and not those methods' own minima or saddles. RPBE has no dispersion term, so can put a state that dispersion binds, as it does a large adsorbed molecule, far too high.", "form": "Its form is the product of a first reaction on the clean face: scission of its O–H bond. Our rule on r²SCAN+rVV10's rates picked it as the likeliest to last, of the forms that were calculated. The hydrogen that it leaves on the face is taken to go as H₂, with no barrier calculated. The fragment may well go on to lose more, which this layer leaves out.", "search": "Molecules were added one at a time, from 501 starts in all, which the potential PET-MAD (PET-MAD-S 1.6, learned from r²SCAN without spin), with D3(BJ) added, relaxed and ranked. The molecules could change their sites, and evenly spaced starts were tried too. The best were also annealed from 450 K with a second learned potential. At each listed coverage DFT took a few steps from the best few of each search, and relaxed the lowest. A lower packing may exist."}, "known_errors": ["This method's transition states missed our check against measurements: r²SCAN+rVV10 put 18 of 19, mostly of small molecules on silicon and metals, lower against the gas than experiments do, and was off by 0.38 eV on average (76% of their mean size, or 3.7 decades in a rate at 250 °C), and rev-vdW-DF2 by 0.30 eV (59%). A second check judged r²SCAN+rVV10's mean errors by pass marks that we fixed beforehand. Its measurements are mostly of small molecules, and its desorptions mostly of weakly bound ones, near 200 K. The 55 free-energy barriers to desorption from metals were 22% off, mostly too high, which passes, but is no better than guessing one value for all (rev-vdW-DF2 was 30% off, mostly too low, and misses). Without Au and Ag r²SCAN+rVV10's error is 32%, which would miss. The 31 on bare oxides and graphite were 18% off, which passes (rev-vdW-DF2 was 29% off, and misses). The 20 prefactors of desorption were 1.5 decades off, mostly too high, which only just passes, but is no better than guessing one value for all. The 16 free-energy barriers to a first reaction on metals were 26% off, mostly too low, which misses (rev-vdW-DF2 was 26% off, mostly too low, and misses). The 14 free-energy barriers to a layer's decomposition on metals were 51% off, mostly too high, which misses, and is no better than guessing one value for all (rev-vdW-DF2 was 50% off, and misses). The worst was four times too high, in a perfect layer that left its fragments no free site, and 3 more layers gave no value. The 10 chances that a precursor reacts at a collision were 4.2 decades off, too high in 8, which misses, and is no better than guessing one value for all (rev-vdW-DF2 was 4.0 decades off, too high in 8, and misses). About half of those references are our estimates from the dose that saturates a face, whereas the calculation is for its best site. The 12 chances that H₂ or CH₄ reacts at a collision with a metal were 1.6 decades off, too high in 12, which passes (rev-vdW-DF2 was 1.0 decades off, too high in 10, and passes). The 43 full layers' densities were 27% off, which misses. On metals the outcome was right for 42 of 43 molecules that react on heating, and 18 of 27 that leave whole, which misses. Another 5 of its slowest cases hadn't ended. No rate was checked for a precursor of Mo, Ru or Hf, on a native oxide, or for any precursor on a layer.", "Of 30 random early layers that were searched again, twice as hard and from another seed, 28 (nine on conductors) were compared in r²SCAN+rVV10, as the other two had since been given another form. The full layer's count changed in 10 (36%), by one molecule in seven and by two in three, so its density is rough. At the same coverage the mean energy of adding moved by 0.05 eV on average (4% of its mean size), either way. The first molecule's moved by over 0.1 eV in five, and by 0.69 eV (32%) at most.", "Every molecule takes one form, that of the first on the clean face, and counts only if it lies about as close to the face as that. Later reactions, such as further bonds to the face or cross-links, are left out, as are the barriers to adding each molecule. The cell holds a whole number of molecules, so the density comes in steps of 0.67 per nm². A real layer has disorder and gaps that so small a cell can't show.", "Energies are electronic ones, extrapolated to no smearing, with no zero-point, thermal or entropy terms and no spin–orbit coupling. They hold for this slab and coverage, and the slab's size wasn't varied for this case.", "These are calculated steps on ideal slabs, and no forecast of whether or where a film grows, even where the methods agree. A rule that we built on such steps called 22 of 50 published cases of selective deposition rightly (44%), where always saying “no selectivity” gets 25."], "coverages": {"about": "An energy of adding is the equation's, for each molecule that was added since the row before, and is negative where that is favourable. Heights are those of each molecule's top atom above the clean face's four highest heavy atoms. The hidden share and the widest opening (a circle's diameter) are of the molecules' van der Waals spheres, seen from straight above. The spacing is the mean distance to the nearest molecule's foot. Charges are Bader's, for each molecule's largest fragment. All but the energies are r²SCAN+rVV10's.", "in_order": [{"molecules": 0, "per_nm2": 0.0, "dipole_e_Å": 0.07, "work_function_eV": 4.96}, {"molecules": 1, "per_nm2": 0.7, "energy_of_adding_eV": {"r²SCAN+rVV10": -3.42, "rev-vdW-DF2": -3.08, "optB88-vdW": -2.92, "RPBE": -1.38}, "bonds_to_the_face": {"O–W": {"for_each_molecule": 1.0, "mean_Å": 2.0}, "C–W": {"for_each_molecule": 9.0, "mean_Å": 2.43}}, "heights_Å": [2.8], "spacing_Å": 12.9, "hidden_share": 0.25, "widest_opening_Å": 8.3, "charge_e": -1.51, "dipole_e_Å": 0.47, "work_function_eV": 4.46}, {"molecules": 2, "per_nm2": 1.3, "bonds_to_the_face": {"O–W": {"for_each_molecule": 1.0, "mean_Å": 2.01}, "C–W": {"for_each_molecule": 8.5, "mean_Å": 2.42}}, "heights_Å": [2.9, 2.9], "spacing_Å": 6.4, "hidden_share": 0.49, "widest_opening_Å": 6.6, "charge_e": -1.5, "dipole_e_Å": 0.78, "work_function_eV": 4.09}, {"molecules": 3, "per_nm2": 2.0, "bonds_to_the_face": {"O–W": {"for_each_molecule": 1.0, "mean_Å": 2.03}, "C–W": {"for_each_molecule": 8.7, "mean_Å": 2.42}}, "heights_Å": [2.8, 2.8, 2.9], "spacing_Å": 6.2, "hidden_share": 0.73, "widest_opening_Å": 3.4, "charge_e": -1.51, "dipole_e_Å": 0.96, "work_function_eV": 3.87}, {"molecules": 4, "per_nm2": 2.7, "is": "the full layer", "bonds_to_the_face": {"O–W": {"for_each_molecule": 1.2, "mean_Å": 2.1}, "C–W": {"for_each_molecule": 6.8, "mean_Å": 2.42}}, "heights_Å": [2.8, 2.9, 2.9, 5.3], "spacing_Å": 5.3, "hidden_share": 0.88, "widest_opening_Å": 2.3, "charge_e": -1.35, "dipole_e_Å": 1.13, "work_function_eV": 3.66}, {"molecules": 5, "per_nm2": 3.4, "is": "one more than the full layer", "bonds_to_the_face": {"O–W": {"for_each_molecule": 1.6, "mean_Å": 2.17}, "C–W": {"for_each_molecule": 5.0, "mean_Å": 2.4}}, "heights_Å": [2.8, 2.8, 2.8, 6.7, 6.8], "spacing_Å": 4.5, "hidden_share": 0.92, "widest_opening_Å": 1.3, "charge_e": -1.19, "dipole_e_Å": 1.2, "work_function_eV": 3.59}]}, "full_layer": {"criterion": "By our own criterion the layer is full once further molecules would each gain over 2.0 eV less than the first, on average. That is, roughly and within bounds of our own, how much more weakly a molecule could bind and still be taken up and stay at 200 °C.", "molecules": 4, "per_nm2": 2.7, "count_by_each_method_among_the_listed_coverages": {"r²SCAN+rVV10": 4, "rev-vdW-DF2": 4, "optB88-vdW": 5, "RPBE": 5}}, "values": [{"quantity": "the energy of adding the first molecule", "eV": {"r²SCAN+rVV10": -3.42, "rev-vdW-DF2": -3.08, "optB88-vdW": -2.92, "RPBE": -1.38}, "agreement": "The slab's 3 methods with dispersion agree on the sign, and span 0.50 eV, or 15% of r²SCAN+rVV10's value. RPBE, without dispersion, has the same sign as r²SCAN+rVV10."}, {"quantity": "the mean energy of adding a molecule, up to the full layer", "eV": {"r²SCAN+rVV10": -3.07, "rev-vdW-DF2": -2.75, "optB88-vdW": -2.65, "RPBE": -0.96}, "agreement": "The slab's 3 methods with dispersion agree on the sign, and span 0.42 eV, or 14% of r²SCAN+rVV10's value. RPBE, without dispersion, has the same sign as r²SCAN+rVV10."}], "notes": ["On a 3×3 mesh of k-points, r²SCAN+rVV10 moves the first molecule's energy by -0.07 eV (2%).", "On a 3×3 mesh of k-points, r²SCAN+rVV10 moves the full layer's mean energy by -0.01 eV (0%).", "optB88-vdW's values are less sure, since the program warned of the cell with 5 molecules (density in vacuum).", "rev-vdW-DF2's values are less sure, since the program warned of the cell with 5 molecules (density in vacuum).", "RPBE's values are less sure, since the program warned of the cell with 5 molecules (density in vacuum)."], "structure": {"about": "The full layer as r²SCAN+rVV10 relaxed it, in Å, without the hydrogens on carbon. The vacuum lies along +z.", "cell_in_the_plane": [[12.94, 0.0], [-5.99, 11.47]], "molecules": ["O 7.62 3.35 14.81; C 8.30 4.50 14.76; C 7.56 5.75 14.85; C 8.33 6.97 14.77; C 9.78 6.98 14.88; C 10.46 5.69 14.76; C 9.74 4.45 14.86", "O -3.18 9.94 14.83; C -2.46 11.07 14.76; C -3.16 12.34 14.90; C -2.37 13.55 14.83; C -0.93 13.52 14.89; C -0.27 12.22 14.76; C -1.01 10.98 14.88", "O 4.44 5.29 14.77; C 3.81 6.50 14.69; C 2.36 6.54 14.87; C 1.71 7.84 14.86; C 2.43 9.09 14.87; C 3.88 8.98 14.61; C 4.59 7.71 14.83", "O 11.49 2.08 14.38; C 11.54 1.04 15.25; C 12.57 0.09 15.18; C 12.68 -0.91 16.14; C 11.72 -1.02 17.14; C 10.65 -0.12 17.16; C 10.55 0.90 16.23"], "atoms_of_the_face_that_they_are_bonded_to": "W 2.05 6.55 12.71; W -0.74 10.93 12.70; W 5.03 2.23 12.72; W 4.77 4.97 12.79; W 4.63 7.68 12.66; W 1.94 9.27 12.71; W 7.54 3.27 12.77; W 7.34 6.01 12.67; W 4.47 10.37 12.65; W 10.23 1.60 12.65; W 10.01 4.41 12.66; W -3.06 7.13 12.72; W 0.02 -0.07 12.61; W -0.22 2.72 12.68; W -3.26 9.83 12.79; W 2.53 1.11 12.73"}, "run_times": ["search for a layer's packing with the learned potential PET-MAD and D3(BJ), 10 runs (96 to 204 atoms): 229 to 973 s each on 32 vCPUs (AMD EPYC).", "r²SCAN+rVV10 relaxation, with the learned potential PET-MAD choosing the steps, 3 runs (84 to 120 atoms): 116 to 312 s each on 16 vCPUs (AMD EPYC, Intel Xeon).", "r²SCAN+rVV10 single point, with a search for lower electronic states, 13 runs (84 to 180 atoms): 827 to 3,781 s each on 16 vCPUs (AMD EPYC, Intel Xeon).", "anneals by molecular dynamics, and relaxations with a learned potential, and not DFT, 8 runs (96 to 180 atoms): 107 to 171 s each on one shared H100.", "r²SCAN+rVV10 start of a relaxation, with the learned potential PET-MAD choosing the steps, 40 runs (96 to 180 atoms): 162 to 1,381 s each on 16 vCPUs (AMD EPYC, Intel Xeon).", "r²SCAN+rVV10 relaxation of a molecule in the DFT code, with the learned potential PET-MAD choosing the steps, 2 runs (2 to 13 atoms): 11 to 48 s each on 8 vCPUs (AMD EPYC).", "r²SCAN+rVV10 single point of a molecule in the DFT code, with a search for lower electronic states, 2 runs (2 to 13 atoms): 20 to 70 s each on 8 vCPUs (AMD EPYC).", "search for a layer's weakest molecule with the learned potential PET-MAD and D3(BJ) (132 atoms): 47 s on 16 vCPUs (Intel Xeon).", "rev-vdW-DF2 single point, with a search for lower electronic states, 6 runs (84 to 144 atoms): 324 to 1,259 s each on 16 vCPUs (AMD EPYC, Intel Xeon).", "optB88-vdW single point, with a search for lower electronic states, 6 runs (84 to 144 atoms): 318 to 1,321 s each on 16 vCPUs (AMD EPYC, Intel Xeon).", "RPBE single point, with a search for lower electronic states, 6 runs (84 to 144 atoms): 356 to 1,391 s each on 16 vCPUs (AMD EPYC, Intel Xeon).", "rev-vdW-DF2 single point of a molecule in the DFT code, with a search for lower electronic states, 2 runs (2 to 13 atoms): 18 to 20 s each on 8 vCPUs (AMD EPYC).", "optB88-vdW single point of a molecule in the DFT code, with a search for lower electronic states, 2 runs (2 to 13 atoms): 16 to 20 s each on 8 vCPUs (AMD EPYC).", "RPBE single point of a molecule in the DFT code, with a search for lower electronic states, 2 runs (2 to 13 atoms): 9 to 20 s each on 8 vCPUs (AMD EPYC, Intel Xeon).", "r²SCAN+rVV10 single point, with a search for lower electronic states (132 atoms): 1,461 s on 32 vCPUs (Intel Xeon)."]}